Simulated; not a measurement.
{"formula": "Mg2SiO4", "space_group": "Fd-3m", "property": "band gap", "method": {"name": "HSE06, without phonons or spin–orbit coupling, but for the values that name the coupling", "program": "dft"}, "notes": ["HSE06's band edges were sought on its k-mesh, at points where the ground state's bands lie at or near their edges, and where its own levels pointed to a narrower gap. So a place that symmetry doesn't fix is usually taken from those bands, and is only rough.", "Coordinates of k are in the reciprocal axes of the conventional cell.", "The remaining notes are on the crystal's structure and ground state.", "A real form can lie above another if it is made at high pressure or temperature. DFT can also misrank two forms, as r²SCAN puts rutile above anatase, and hcp Co above bcc."], "structure": {"origin_choice": 2, "cell": {"a": 8.061}, "sites": [["Mg", "16c", 0, 0, 0], ["Si", "8b", 0.375, 0.375, 0.375], ["O", "32e", 0.2558, 0.2558, 0.2558]], "relaxed_in": "r²SCAN", "starting_structure": "a calculated one from the Materials Project"}, "values": {"band_gap_eV": 6.99, "gap_type": "indirect, but nearly direct", "valence_top_at": "near k = (0.29, 0.29, 0)", "conduction_bottom_at": "Γ", "least_direct_gap_eV": 7.0, "least_direct_gap_at": "Γ", "band_gap_with_spin_orbit_eV": 6.99}, "measured": ["Measured on Mg2SiO4 (forsterite, Pnma): band gap 7.8 eV.", "Measured on Mg2SiO4 (forsterite, olivine, Pnma): band gap 8.8 eV (approximate).", "Measured on Mg2SiO4 (forsterite, Pnma): band gap 8.4 eV (single crystal).", "Measured on Mg2SiO4 (forsterite, Pnma): optical gap 7.5 eV (single crystal, onset of absorption, possibly excitonic, band gap may be higher, optical transmission)."], "ground_state": {"method": "r²SCAN", "program": "dft", "energy_above_hull_meV_per_atom": 55, "band_gap_eV": 5.96, "magnetic_order": "none"}, "notes_on_the_results": {"notes": ["Spin–orbit coupling doesn't change the gap in r²SCAN on this structure, and so is taken not to change HSE06's.", "The remaining notes are on the crystal's structure and ground state.", "The crystal lies 55 meV per atom above another structure of this formula, a measured one (COD 9014297) in space group Pnma."], "on_the_method": {"known_error": "In our tests on 19 crystals other than halides to which it gave over 6 eV, HSE06 missed the measured gap, mostly an edge of absorption, by 0.65 eV on average, and was usually too narrow."}}, "run_times": {"this_property": ["HSE06 single point with band energies (14 atoms, 4×4×4 k-mesh, bands at 1 k-point): 8 s on 16 vCPUs (AMD EPYC).", "r²SCAN+SOC single point with band energies (14 atoms, 4×4×4 k-mesh, with a search for the band edges): 22 s on 16 vCPUs (AMD EPYC).", "Together these used 8.0 vCPU-minutes.", "Of these, the runs added for a study of the band edges with spin–orbit coupling used 5.9 vCPU-minutes."]}}